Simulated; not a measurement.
{"formula": "TiNiAu", "space_group": "I4mm", "property": "electric field gradients and quadrupole couplings", "method": {"name": "r²SCAN", "program": "our DFT code", "known_error": "These runs use's own PAW data, which differ from the ground state's."}, "notes": ["The gradients are for atoms at rest. Vzz is the tensor's principal value of largest size. A coupling is the size of eQVzz/h, for the isotope's tabulated quadrupole moment Q (Stone, IAEA, INDC(NDS)-0833, 2021).", "Spin–orbit coupling is left out, which can move the gradients at and beside Au. In our tests it moved some heavy elements' by next to nothing, and Bi's in Bi₂Se₃ by over half."], "caution": "Some of these results are doubtful; see the notes after them.", "structure": {"cell": {"a": 3.214, "c": 8.396}, "sites": [["Ti", "2a", 0, 0, 0], ["Ni", "2a", 0, 0, 0.3594], ["Au", "2a", 0, 0, 0.6807]], "relaxed_in": "r²SCAN", "starting_structure": "a calculated one, made by putting other elements into a structure from the Materials Project or the Crystallography Open Database and relaxing it with the learned potential PET-OMat"}, "values": {"sites": {"Ti": {"Vzz_1e21_V_per_m2": 0.45, "asymmetry": 0.0, "isotope": "49Ti", "quadrupole_coupling_size_MHz": 2.71, "highest_NQR_line_MHz": 0.581}, "Ni": {"Vzz_1e21_V_per_m2": -3.19, "asymmetry": 0.0, "isotope": "61Ni", "quadrupole_coupling_size_MHz": 12.5, "highest_NQR_line_MHz": 6.25}, "Au": {"Vzz_1e21_V_per_m2": -18.9, "asymmetry": 0.0, "Vzz_axis": "along c (along its bonds to Ni and Ti)", "isotope": "197Au", "quadrupole_coupling_size_MHz": 250, "highest_NQR_line_MHz": 125}}}, "ground_state": {"method": "r²SCAN", "program": "our DFT code", "energy_above_hull_meV_per_atom": 10, "magnetic_order": "none"}, "notes_on_the_results": {"notes": ["By Löwdin's projections in our DFT code, Au's d orbitals hold 9.56 electrons, and dxy + dx²−y² − (dxz + dyz)/2 − dz² is +0.06, with z along the axis of Vzz. These counts move charge from anions to cations, so they compare only between sites with like neighbours, and to about 0.03 electron. A positive imbalance makes Vzz more positive, but uneven p orbitals, which aren't counted, often outweigh it.", "The gradient at Au is less sure than the known error says. Those of linear gold(I) were 11 to 38% too small, and those of square-planar gold(III) up to 1.9 mm/s off, most of all where the measured one is near zero.", "The gradient at Ni is less sure than the known error says. In our repeats of gradients over 0.3 × 10²¹ V/m² that passed our other checks, our DFT code's and VASP's sizes differed by over a quarter at 17 of 48 sites of Ni, against 4% of the sites of most other elements.", "At Ti and Ni, a coarser mesh of k-points may change the gradient by up to a quarter, or by 0.04 × 10²¹ V/m² where it is small."]}, "run_times": {"this_property": ["Our DFT code, r²SCAN single point with electric field gradients (3 atoms, 23,328 k-points): 2.8 min on 4 vCPUs (Intel Xeon).", "Our DFT code, r²SCAN single point with electric field gradients on a coarser k-mesh as a check (3 atoms, 9,000 k-points): 35 s on 4 vCPUs (Intel Xeon).", "Our DFT code, r²SCAN single point (3 atoms, 5,400 k-points): 32 s on 4 vCPUs (AMD EPYC).", "Together these used 16 vCPU-minutes."]}}